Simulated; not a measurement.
{"formula": "Au14SnSb", "space_group": "Amm2", "property": "electric field gradients and quadrupole couplings", "method": {"name": "r²SCAN", "program": "dft", "known_error": "These runs use's own PAW data, which differ from the ground state's."}, "notes": ["The gradients are for atoms at rest. Vzz is the tensor's principal value of largest size. A coupling is the size of eQVzz/h, for the isotope's tabulated quadrupole moment Q (Stone, IAEA, INDC(NDS)-0833, 2021). A site's number counts its element's sites in the structure's order.", "Spin–orbit coupling is left out, which can move the gradients at and beside Au, Sn and Sb. In our tests it moved some heavy elements' by next to nothing, and Bi's in Bi₂Se₃ by over half."], "caution": "Some of these results are doubtful; see the notes after them.", "values": {"sites": {"Au1": {"Vzz_1e21_V_per_m2": 1.28, "asymmetry": 0.72, "Vzz_axis": "along a", "isotope": "197Au", "quadrupole_coupling_size_MHz": 16.9, "highest_NQR_line_MHz": 9.18}, "Au2": {"Vzz_1e21_V_per_m2": -1.33, "asymmetry": 0.95, "Vzz_axis": "along c", "isotope": "197Au", "quadrupole_coupling_size_MHz": 17.6, "highest_NQR_line_MHz": 10.1}, "Au3": {"Vzz_1e21_V_per_m2": -3.08, "asymmetry": 0.38, "Vzz_axis": "at 74° to its shortest bond (to Sb)", "isotope": "197Au", "quadrupole_coupling_size_MHz": 40.8, "highest_NQR_line_MHz": 20.9}, "Au4": {"Vzz_1e21_V_per_m2": -4.67, "asymmetry": 0.74, "Vzz_axis": "at 72° to its shortest bond (to Sn)", "isotope": "197Au", "quadrupole_coupling_size_MHz": 61.8, "highest_NQR_line_MHz": 33.6}, "Au5": {"Vzz_1e21_V_per_m2": 2.63, "asymmetry": 0.47, "Vzz_axis": "along a", "isotope": "197Au", "quadrupole_coupling_size_MHz": 34.8, "highest_NQR_line_MHz": 18.0}, "Au6": {"Vzz_1e21_V_per_m2": 3.23, "asymmetry": 0.82, "Vzz_axis": "at 40° to its shortest bond (to Sn)", "isotope": "197Au", "quadrupole_coupling_size_MHz": 42.8, "highest_NQR_line_MHz": 23.7}, "Au7": {"Vzz_1e21_V_per_m2": 1.67, "asymmetry": 0.93, "Vzz_axis": "at 75° to its shortest bond (to Au)", "isotope": "197Au", "quadrupole_coupling_size_MHz": 22.1, "highest_NQR_line_MHz": 12.5}, "Sn": {"Vzz_1e21_V_per_m2": 7.6, "asymmetry": 0.33}, "Sb": {"Vzz_1e21_V_per_m2": -5.97, "asymmetry": 0.05, "isotope": "121Sb", "quadrupole_coupling_size_MHz": 78.4, "highest_NQR_line_MHz": 23.5}}}, "structure": {"cell": {"a": 10.042, "b": 7.103, "c": 8.671}, "sites": [["Au", "2a", 0, 0, 0], ["Au", "2a", 0, 0, 0.499], ["Au", "4c", 0.2264, 0, 0.2564], ["Au", "4c", 0.229, 0, 0.7529], ["Au", "4d", 0, 0.2489, 0.7496], ["Au", "4e", 0.5, 0.298, 0.4932], ["Au", "8f", 0.2251, 0.2527, 0.5048], ["Sn", "2b", 0.5, 0, 0.7014], ["Sb", "2b", 0.5, 0, 0.281]], "relaxed_in": "r²SCAN", "starting_structure": "a calculated one from the Alexandria database"}, "ground_state": {"method": "r²SCAN", "program": "dft", "energy_above_hull_meV_per_atom": 52, "magnetic_order": "none"}, "notes_on_the_results": {"notes": ["At Au1, a coarser mesh of k-points changes the gradient by 20%.", "At Au2, a coarser mesh of k-points changes the gradient by 24%.", "At Au3, a coarser mesh of k-points changes the gradient by 11%.", "At Au4, a coarser mesh of k-points changes the gradient by 7%.", "At Au5, a coarser mesh of k-points changes the gradient by 6%.", "At Au6, a coarser mesh of k-points changes the gradient by 9%.", "At Au7, a coarser mesh of k-points changes the gradient by 11%.", "By Löwdin's projections in the DFT code, Au3's d orbitals hold 9.74 electrons, and dxy + dx²−y² − (dxz + dyz)/2 − dz² is 0.00, with z along the axis of Vzz; Au4's d orbitals hold 9.74 electrons, and dxy + dx²−y² − (dxz + dyz)/2 − dz² is 0.00, with z along the axis of Vzz; Au6's d orbitals hold 9.66 electrons, and dxy + dx²−y² − (dxz + dyz)/2 − dz² is +0.04, with z along the axis of Vzz. These counts move charge from anions to cations, so they compare only between sites with like neighbours, and to about 0.03 electron. A positive imbalance makes Vzz more positive, but uneven p orbitals, which aren't counted, often outweigh it.", "The gradient at Au1, Au2, Au3, Au4, Au5, Au6 and Au7 is less sure than the known error says. Those of linear gold(I) were 11 to 38% too small, and those of square-planar gold(III) up to 1.9 mm/s off, most of all where the measured one is near zero.", "At Sn and Sb, a coarser mesh of k-points may change the gradient by up to a quarter, or by 0.04 × 10²¹ V/m² where it is small.", "Where the asymmetry is near 1, Vzz's sign and axis say little.", "The remaining notes are on the crystal's structure and ground state.", "The crystal's relaxation moved far from the starting structure."]}, "run_times": {"this_property": ["r²SCAN single point with electric field gradients (16 atoms, 648 k-points): 2.4 min on 4 vCPUs (Intel Xeon).", "r²SCAN single point with electric field gradients on a coarser k-mesh as a check (16 atoms, 294 k-points): 2.9 min on 4 vCPUs (Intel Xeon).", "r²SCAN single point (16 atoms, 800 k-points): 2.2 min on 16 vCPUs (Intel Xeon).", "Together these used 56 vCPU-minutes."]}}